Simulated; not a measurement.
{"formula": "LaZrPd2", "space_group": "P4/mmm", "property": "electric field gradients and quadrupole couplings", "method": {"name": "r²SCAN", "program": "our DFT code", "known_error": "In our tests on 74 crystals, 83 quadrupole couplings of various elements lay typically 10% from the measured ones, and within 25% four times in five, though small ones can be far off."}, "notes": ["The gradients are for atoms at rest. Vzz is the tensor's principal value of largest size. A coupling is the size of eQVzz/h, for the isotope's tabulated quadrupole moment Q (Stone, IAEA, INDC(NDS)-0833, 2021).", "The gradient at Pd is what is left of large parts that cancel. In our repeats of gradients over 0.3 × 10²¹ V/m² that passed our other checks, our DFT code's and VASP's sizes differed by over a quarter at 3 of 36 sites of Pd and 12 of 55 of Pt."], "caution": "Some of these results are doubtful; see the notes after them.", "values": {"sites": {"La": {"Vzz_1e21_V_per_m2": -21.3, "asymmetry": 0.0, "Vzz_axis": "along c", "isotope": "139La", "quadrupole_coupling_size_MHz": 106, "highest_NQR_line_MHz": 22.7}, "Zr": {"Vzz_1e21_V_per_m2": 5.82, "asymmetry": 0.0, "isotope": "91Zr", "quadrupole_coupling_size_MHz": 24.8, "highest_NQR_line_MHz": 7.43}, "Pd": {"Vzz_1e21_V_per_m2": -7.68, "asymmetry": 0.0, "isotope": "105Pd", "quadrupole_coupling_size_MHz": 122, "highest_NQR_line_MHz": 36.7}}}, "structure": {"cell": {"a": 3.395, "c": 7.471}, "sites": [["La", "1a", 0, 0, 0], ["Zr", "1b", 0, 0, 0.5], ["Pd", "2h", 0.5, 0.5, 0.3026]], "relaxed_in": "r²SCAN", "starting_structure": "a calculated one from the Alexandria database"}, "ground_state": {"method": "r²SCAN", "program": "our DFT code", "energy_above_hull_meV_per_atom": 84, "magnetic_order": "none"}, "notes_on_the_results": {"notes": ["At Zr and Pd, a coarser mesh of k-points may change the gradient by up to a quarter, or by 0.04 × 10²¹ V/m² where it is small."]}, "run_times": {"this_property": ["Our DFT code, r²SCAN single point with electric field gradients (4 atoms, 11,520 k-points): 17 s on 16 vCPUs (AMD EPYC).", "Our DFT code, r²SCAN single point with electric field gradients (4 atoms, 4,536 k-points): 29 s on 4 vCPUs (AMD EPYC).", "Together these used 6.5 vCPU-minutes."]}}